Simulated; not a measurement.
{"material": "Fm-3m TaN(100) on Fm-3m VN(100)", "family": "joints between two conductors", "design": {"substrate": "VN", "film": "TaN Fm-3m", "fit": 1}, "method": "One abrupt interface between two stoichiometric slabs in vacuum, at 0 K, with the film strained to the substrate. Indices are on the axes of each space group's standard setting. Each crystal was relaxed beforehand in r²SCAN+rVV10 in VASP. The learned potential PET-MAD ranked its faces and endings, and with D3 chose the arrangement, and but for magnetic metals and some other magnets set the film's thinning and inner displacements and each slab's far face, which DFT holds as they are. r²SCAN+rVV10 in our DFT code (PAW, 480 eV, dipole correction) relaxed up to 6 Å on each side of the interface, and the same atoms of each slab alone, for up to three pairs of endings. The values are those of the pair with the highest work of separation less the cost of its two cuts, which is the potential's less what the bare slabs gain in DFT.", "check_against_measurements": {"summary": "The works were compared with published values for 30 pairs. The 6 pairs of solid elements, whose values rest on estimated surface energies, were 0.27 J/m² off (root mean square), but the 24 of a metal on a carbide, nitride or boride, mostly measured as liquid drops and then raised by 28% (the median by which the solid metals' calculated surface energies exceed their liquids' measured surface tensions), were 1.3 J/m² too high on average, and their differences hardly beat predicting none (1.15 against 1.26 J/m²). The work functions of 41 faces, nearly all of elements, were 0.31 eV off, and 0.11 eV too low on average. Works between other compounds, and the distance, are unchecked. About a fifth of the library was added after this comparison: most of its magnets, ordered alloys and semimetals, every crystal of over 24 atoms, and those with Pr, Nd or a noble gas.", "properties": {"work of separation": {"bar": "missed, with an error in a change of 1.18 J/m², against a bar of 0.45 and 1.44 for predicting no change", "least_change_taken_as_resolved": "1.45 J/m²"}, "contact potential": {"bar": "missed, with an error in a change of 0.41 eV, against a bar of 0.30 and 0.82 for predicting no change", "least_change_taken_as_resolved": "0.45 eV"}}}, "warnings": ["VN is taken to have no magnetic order, and so has no spin here, whether or not r²SCAN would give it a moment.", "Nothing tests how far the two crystals would react in time, or whether this interface could be grown. Other faces, endings or oxygen contents can give very different values."], "substrate": {"formula": "VN", "space_group": "Fm-3m", "lattice_lengths_A": [4.099, 4.099, 4.099], "face": "(100)", "cells_in_the_ending": 1, "outer_planes_before_relaxing": "VN, VN at 2.0 Å", "on_the_relaxed_bare_face": "each element's outermost atom lies at a depth of 0.0 Å for N and 0.3 Å for V", "bare_work_function_eV": 3.74}, "film": {"formula": "TaN", "space_group": "Fm-3m", "lattice_lengths_A": [4.389, 4.389, 4.389], "face": "(100)", "cells_in_the_ending": 1, "outer_planes_before_relaxing": "TaN, TaN at 2.2 Å", "on_the_relaxed_bare_face": "each element's outermost atom lies at a depth of 0.0 Å for N and 0.3 Å for Ta", "note": "The lattice lengths are the unstrained crystal's, and the bare levels the strained film's.", "bare_work_function_eV": 2.94}, "fit": "4 cells of TaN(100) on 5 of VN(100), with [01-1] along [01-3], in 42.0 Å² and 108 atoms; the film is strained by +4.4% and +4.4% in the plane and −1.6% along its normal", "values": {"work_of_separation_J_per_m2": 2.2, "shortest_distance_across_A": 2.1, "contact_potential_eV": -0.8}, "standard_errors": {}, "definitions": {"work_of_separation_J_per_m2": "The energy to part the interface into two relaxed slabs, with the film still strained.", "shortest_distance_across_A": "The shortest distance between an atom of the substrate and one of the film.", "contact_potential_eV": "The film's work function less the substrate's, on the bare faces that join."}, "search": ["the learned potential PET-MAD, with D3's dispersion, relaxed 32 placings, and has a work of separation of 2.22 J/m² for this one", "VN ends, before relaxing and in one cell of its face, in VN, VN at 2.0 Å", "TaN ends, before relaxing and in one cell of its face, in TaN, TaN at 2.2 Å"], "other_endings": [], "bonding": "shortest distance across 2.10 Å (Ta–N, the film's atom first); contacts within 1.17 times their covalent radii and 0.7 Å of both atoms' shortest: Ta–N 9.5 per nm² at 2.10–2.22 Å, N–V 2.4 per nm² at 2.26 Å, Ta–V 9.5 per nm² at 2.74–2.78 Å", "structure": {"cell_A": [[2.899, 5.797, 0.0], [-5.797, 2.899, 0.0], [0.0, 0.0, 38.4]], "symbols": "V N V N V N V N V N V N V N V N V N V N V N V N V N V N V N V N V N V N V N V N V N V N V N V N V N V N V N V N V N V N Ta N Ta N Ta N Ta N Ta N Ta N Ta N Ta N Ta N Ta N Ta N Ta N Ta N Ta N Ta N Ta N Ta N Ta N Ta N Ta N Ta N Ta N Ta N Ta N", "substrate_atoms": 60, "positions_from_the_learned_potential_A": [[-1.45, 4.35, 7.65], [-2.89, 5.8, 7.4], [-2.9, 2.9, 9.45], [-1.45, 4.35, 9.57], [-1.45, 4.35, 11.6], [-2.9, 2.9, 11.6], [-2.63, 2.97, 13.53], [-1.19, 4.34, 13.69], [-1.26, 4.25, 15.82], [-2.75, 2.88, 15.6], [-2.7, 2.93, 17.58], [-1.19, 4.41, 17.92], [-1.45, 7.25, 7.65], [-5.79, 2.9, 7.4], [-2.9, 5.79, 9.45], [-1.45, 7.24, 9.57], [-1.45, 7.25, 11.6], [-2.9, 5.8, 11.6], [-2.64, 5.69, 13.54], [-1.24, 7.23, 13.57], [-1.45, 7.23, 15.55], [-2.72, 5.75, 15.61], [-2.53, 5.79, 17.59], [-1.17, 7.21, 17.49], [-4.35, 4.35, 7.65], [0.0, 2.9, 7.4], [-2.9, 8.69, 9.45], [-4.34, 4.35, 9.57], [-4.35, 4.35, 11.6], [0.0, 0.0, 11.6], [-5.62, 2.9, 13.57], [-4.16, 4.33, 13.67], [-4.13, 4.38, 15.85], [-5.64, 2.96, 15.62], [-2.63, 8.49, 17.56], [-4.17, 4.24, 17.93], [1.45, 4.35, 7.65], [0.0, 5.8, 7.4], [0.0, 2.9, 9.45], [1.45, 4.35, 9.57], [1.45, 4.35, 11.6], [-0.0, 2.9, 11.6], [0.28, 2.88, 13.53], [1.68, 4.3, 13.69], [1.64, 4.36, 15.82], [0.22, 2.9, 15.76], [0.12, 2.87, 17.87], [1.74, 4.26, 17.93], [-1.45, 1.45, 7.65], [-2.89, 2.9, 7.4], [0.0, 5.79, 9.45], [-1.45, 1.45, 9.57], [-1.45, 1.45, 11.6], [-0.0, 5.8, 11.6], [0.34, 5.78, 13.53], [-1.25, 1.48, 13.67], [-1.27, 1.54, 15.82], [0.18, 5.79, 15.63], [0.35, 5.81, 17.57], [-1.27, 1.43, 17.91], [0.2, 2.91, 30.71], [-1.96, 2.21, 31.0], [-1.83, 2.41, 28.76], [0.35, 3.14, 28.67], [0.2, 2.85, 26.54], [-1.99, 2.11, 26.57], [-1.81, 2.39, 24.39], [0.38, 3.13, 24.41], [0.16, 2.83, 22.25], [-2.02, 2.08, 22.21], [-1.86, 1.94, 20.01], [0.21, 2.89, 20.07], [1.65, 5.81, 30.71], [-0.51, 5.11, 31.0], [-0.38, 5.31, 28.76], [1.8, 6.04, 28.67], [1.65, 5.75, 26.54], [-0.54, 5.0, 26.57], [-0.68, 5.18, 24.38], [1.45, 5.9, 24.47], [1.87, 5.82, 22.36], [-0.32, 5.06, 22.19], [-0.81, 5.11, 20.05], [1.77, 5.84, 20.28], [-2.7, 4.36, 30.71], [-4.86, 3.66, 31.0], [-4.73, 3.86, 28.76], [-2.55, 4.59, 28.67], [-2.7, 4.3, 26.54], [-4.88, 3.56, 26.57], [-5.03, 3.76, 24.39], [-2.9, 4.45, 24.46], [-2.5, 4.33, 22.35], [-4.67, 3.62, 22.2], [-4.57, 3.58, 19.96], [-2.65, 4.3, 20.27], [-1.25, 7.26, 30.71], [-3.41, 6.56, 31.0], [-3.28, 6.76, 28.76], [-1.1, 7.48, 28.67], [-1.25, 7.2, 26.54], [-3.44, 6.45, 26.57], [-3.28, 6.74, 24.39], [-1.07, 7.48, 24.46], [-1.32, 7.12, 22.35], [-3.49, 6.45, 22.18], [-3.38, 6.81, 20.0], [-1.18, 7.24, 20.26]], "relaxed_positions_A": [[-1.45, 4.35, 7.65], [-2.89, 5.8, 7.4], [-2.9, 2.9, 9.45], [-1.45, 4.35, 9.57], [-1.45, 4.35, 11.6], [-2.9, 2.9, 11.6], [-2.91, 3.11, 13.56], [-1.34, 4.36, 13.7], [-1.45, 4.28, 15.85], [-2.88, 2.85, 15.6], [-2.95, 2.98, 17.57], [-1.38, 4.46, 18.0], [-1.45, 7.25, 7.65], [-5.79, 2.9, 7.4], [-2.9, 5.79, 9.45], [-1.45, 7.24, 9.57], [-1.45, 7.25, 11.6], [-2.9, 5.8, 11.6], [-2.88, 5.6, 13.54], [-1.45, 7.24, 13.56], [-1.51, 7.21, 15.56], [-2.91, 5.79, 15.62], [-2.78, 5.74, 17.58], [-1.43, 7.27, 17.57], [-4.35, 4.35, 7.65], [0.0, 2.9, 7.4], [-2.9, 8.69, 9.45], [-4.34, 4.35, 9.57], [-4.35, 4.35, 11.6], [0.0, 0.0, 11.6], [-6.0, 2.88, 13.56], [-4.45, 4.32, 13.69], [-4.28, 4.37, 15.86], [-5.76, 2.94, 15.59], [-2.9, 8.5, 17.53], [-4.41, 4.28, 17.98], [1.45, 4.35, 7.65], [0.0, 5.8, 7.4], [0.0, 2.9, 9.45], [1.45, 4.35, 9.57], [1.45, 4.35, 11.6], [0.0, 2.9, 11.6], [0.01, 2.88, 13.54], [1.47, 4.24, 13.7], [1.46, 4.39, 15.86], [0.02, 2.9, 15.87], [-0.2, 2.91, 17.88], [1.5, 4.26, 17.97], [-1.45, 1.45, 7.65], [-2.89, 2.9, 7.4], [0.0, 5.79, 9.45], [-1.45, 1.45, 9.57], [-1.45, 1.45, 11.6], [0.0, 5.8, 11.6], [0.2, 5.81, 13.56], [-1.48, 1.55, 13.69], [-1.38, 1.45, 15.81], [-0.01, 5.76, 15.62], [0.01, 6.01, 17.57], [-1.49, 1.46, 17.94], [0.03, 2.94, 30.71], [-2.13, 2.24, 31.0], [-2.0, 2.44, 28.77], [0.18, 3.17, 28.67], [0.03, 2.88, 26.55], [-2.16, 2.13, 26.58], [-2.01, 2.46, 24.4], [0.23, 2.97, 24.42], [-0.07, 2.75, 22.29], [-2.25, 2.22, 22.22], [-2.1, 2.02, 20.0], [-0.0, 2.93, 20.13], [1.48, 5.84, 30.71], [-0.68, 5.14, 31.0], [-0.55, 5.33, 28.77], [1.63, 6.06, 28.67], [1.48, 5.78, 26.55], [-0.71, 5.03, 26.58], [-0.83, 5.01, 24.37], [1.25, 5.94, 24.47], [1.64, 5.96, 22.38], [-0.54, 5.08, 22.2], [-0.98, 5.19, 20.04], [1.55, 5.89, 20.3], [-2.87, 4.39, 30.71], [-5.03, 3.69, 31.0], [-4.9, 3.89, 28.77], [-2.72, 4.61, 28.67], [-2.87, 4.33, 26.55], [-5.06, 3.58, 26.58], [-5.17, 3.58, 24.4], [-3.08, 4.48, 24.47], [-2.78, 4.67, 22.37], [-4.86, 3.66, 22.19], [-4.76, 3.58, 19.94], [-2.86, 4.38, 20.32], [-1.42, 7.29, 30.71], [-3.58, 6.59, 31.0], [-3.45, 6.78, 28.77], [-1.27, 7.51, 28.67], [-1.42, 7.22, 26.55], [-3.61, 6.48, 26.58], [-3.49, 6.84, 24.43], [-1.23, 7.32, 24.48], [-1.51, 7.19, 22.38], [-3.74, 6.61, 22.19], [-3.61, 6.86, 19.93], [-1.43, 7.29, 20.29]], "largest_force_eV_per_A": 0.077}, "run_times": ["structure search with the learned potential PET-MAD and D3 (108 atoms): 251 s on 16 vCPUs (AMD EPYC).", "r²SCAN+rVV10 relaxation of a slab in our DFT code, 6 runs (48 to 108 atoms): 123 to 1,215 s each on 16 vCPUs (AMD EPYC).", "r²SCAN+rVV10 single point of a slab in our DFT code, 3 runs (48 to 108 atoms): 33 to 184 s each on 16 vCPUs (AMD EPYC)."]}